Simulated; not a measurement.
{"formula": "CdZnO2", "space_group": "Pna2_1", "property": "band gap under pressure", "method": {"name": "r²SCAN, from cells of slightly less and more volume with the shape and atoms relaxed, at 0 K", "program": "dft", "known_error": "In our tests of r²SCAN on nine mostly stiff crystals without moments, the gap's dE/d ln V was on average 1.0 eV from the measured one and its dE/dP 7 meV per GPa, though a soft crystal's error per GPa can be many times that."}, "notes": ["The remaining notes are on the crystal's structure and ground state.", "The gap of an oxide of Zn, Cd, In or tetravalent Sn in r²SCAN is often half the real one."], "caution": "Some of these results are doubtful; see the notes after them.", "values": {"gap_slope_with_pressure_meV_per_GPa": 2.9, "gap_slope_with_log_volume_eV": -0.37, "least_direct_gap_slope_with_log_volume_eV": -0.37, "hydrostatic_bulk_modulus_GPa": 127}, "structure": {"cell": {"a": 5.896, "b": 6.891, "c": 5.452}, "sites": [["Cd", "4a", 0.0898, 0.1229, 0], ["Zn", "4a", 0.0765, 0.6266, 0.0028], ["O", "4a", 0.0614, 0.6076, 0.3634], ["O", "4a", 0.1004, 0.1423, 0.4069]], "relaxed_in": "r²SCAN", "starting_structure": "a calculated one from the Alexandria database"}, "ground_state": {"method": "r²SCAN", "program": "dft", "energy_above_hull_meV_per_atom": 41, "band_gap_eV": 0.48, "magnetic_order": "none"}, "notes_on_the_results": {"notes": ["With 2% less and more volume (steps of 0.02 in ln V), and the shape and atoms relaxed, the pressure changes by +2.65 and −2.43 GPa, which is a bulk modulus of 127 GPa. Each 1% of volume changes a by 0.35%, b by 0.26% and c by 0.39%.", "The r²SCAN gap changes by +7 meV when squeezed and by −8 meV when stretched, so dE/d ln V is −0.37 eV and dE/dP is 2.9 meV per GPa.", "The gap stays direct, so the least direct gap has nearly the same slope.", "A slope of under 1 eV in the volume is within the method's error, so even its sign is unsure.", "The remaining notes are on the crystal's structure and ground state.", "Learned potentials relaxed some other structures of this formula and put them higher, and DFT didn't calculate them, so one may still be lower."]}, "run_times": {"this_property": ["r²SCAN relaxation in a fixed cell, 6 runs (16 atoms, 160 k-points): from 11 s (1 step) to 24 s (4 steps) on 16 vCPUs (AMD EPYC), summing to 1.8 min.", "r²SCAN single point with band energies (16 atoms, 120 k-points, bands at 42 k-points): 10 s on 16 vCPUs (AMD EPYC).", "r²SCAN single point with band energies, 2 runs (16 atoms, 96 k-points, bands at 42 k-points): 33 to 42 s each on 4 vCPUs.", "Together these used 36 vCPU-minutes."]}}